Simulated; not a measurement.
{"formula": "YCr2SiC", "space_group": "Cmcm", "property": "altermagnetism and spin splitting", "method": {"name": "r²SCAN", "program": "dft", "known_error": "Its classing of a given order agreed with a second analysis for all 137 antiferromagnets in our tests, so it is as sure as the calculated order and structure."}, "notes": ["The remaining notes are on the crystal's structure and ground state.", "r²SCAN puts the magnetic metals Cr, Fe and Co too low in energy beside many of their compounds, so one that has been made can seem unstable, most of all where that element is among its competing phases.", "r²SCAN can give a metal moments that are too large, or that the real one lacks, and can choose the wrong order."], "values": {"is_altermagnet": false, "largest_spin_moment_within_a_sphere_μB": 1.86, "best_other_order_less_best_altermagnet_meV_per_magnetic_atom": -196}, "structure": {"cell": {"a": 3.842, "b": 10.769, "c": 7.176}, "sites": [["Y", "4c", 0, 0.4602, 0.25], ["Cr", "8f", 0, 0.1687, 0.0642], ["Si", "4c", 0, 0.7369, 0.25], ["C", "4a", 0, 0, 0]], "relaxed_in": "r²SCAN", "starting_structure": "a calculated one, made by putting other elements into a structure from the Materials Project or the Crystallography Open Database and relaxing it with the learned potential PET-OMat"}, "ground_state": {"method": "r²SCAN", "program": "dft", "energy_above_hull_meV_per_atom": 1, "magnetic_order": "antiferromagnetic"}, "notes_on_the_results": {"notes": ["In the calculated order, spins are opposed in all of the Cr–Cr pairs at 2.67 Å and in all at 2.76 Å. The real crystal's pattern can be another.", "It isn't an altermagnet, since a translation takes one spin's atoms to the other's, which makes the two spins' bands the same at every k-point. Of the orders that were searched, the best altermagnet lies 196 meV per Cr higher. That compares the best order of each sort on the structure and k-points of the search's rougher runs, and so leaves out what each gains by relaxing."]}}